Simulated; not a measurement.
{"formula": "CuInO3", "space_group": "R3m", "property": "lattice thermal conductivity", "of": {"temperature_K": 600}, "method": {"name": "the phonons' Boltzmann equation by relaxation times, with three-phonon and isotope scattering but none by electrons, and wave-like tunnelling between branches, on forces from r²SCAN", "program": "The DFT code and phono3py 4.13, with our own scripts for the force constants", "known_error": "In our tests near 300 K, some in PBEsol, crystals that were too anharmonic for this method or had imaginary modes came out at 0.3 to 4 times the measured value."}, "notes": ["The crystal is taken as perfectly ordered, and any mixing of its elements on one kind of site, as in a solid solution, would usually lower the conductivity, and greatly if their masses differ widely.", "In r²SCAN the crystal has no gap, or one of under 0.1 eV. Heat that electrons carry, which is most of a good metal's, is left out, and so is their scattering of phonons. In our test, InAs, InSb and black phosphorus, whose calculated gaps are under 0.1 eV, came within 13% of their measured conductivities. Cu, TiC and θ-TaN came within 15% of the lattice's part in published calculations that have that scattering, but W was 4 times as high. Al was about 2 to 3.5 times as high as published even without it. TiN, HfN, TaC and NbC, which were checked for their high values, were 4 to 9 times as high as published lattice parts.", "The supercells' electrons are smeared by 0.2 eV, which weakens any anomaly that comes from the Fermi surface.", "Wavevectors q are in the reciprocal axes of the conventional cell."], "caution": "Some of these results are doubtful; see the notes after them.", "values": {"conductivity_W_per_m_K": null}, "structure": {"cell": {"a": 3.403, "c": 16.849}, "sites": [["Cu", "3a", 0, 0, 0], ["In", "3a", 0, 0, 0.4954], ["O", "3a", 0, 0, 0.1089], ["O", "3a", 0, 0, 0.3392], ["O", "3a", 0, 0, 0.8906]], "relaxed_in": "r²SCAN", "starting_structure": "a calculated one from the Alexandria database"}, "ground_state": {"method": "r²SCAN", "program": "dft", "energy_above_hull_meV_per_atom": 85, "magnetic_order": "none"}, "notes_on_the_results": {"notes": ["The conductivity isn't settled, since the fitted force constants give imaginary phonons, among them a long sound wave of 20i cm⁻¹ at q = (0, 1/12, 1/6) (in the Brillouin zone of R3m), moving the atoms mostly perpendicular to c, with 47% of its kinetic energy on In, 31% on Cu and 22% on O, so the crystal may be unstable at 0 K in this method, though the error from the fit or the k-points can be as large in a soft mode.", "With the imaginary modes simply left out, phono3py gives 1.3 W/(m K) at 600 K, as a mean over directions, with principal values from 1.0 to 1.8. That is by relaxation times and tunnelling, and without four-phonon scattering. It may be far off, and counts as no value. In our test in DFT, five real crystals with modes of up to 110i cm⁻¹ came out at 0.3 to 1.9 times their measured conductivities.", "Its harmonic spectrum, by frozen waves, leaves it unsettled whether any mode is imaginary. The lowest came out at 31i cm⁻¹ at q = (0, 1/8, 1/4).", "The remaining notes are on the crystal's structure and ground state.", "By the formula's charges, there are holes on its Cu or its anions, which r²SCAN may spread too far. So the real crystal may have moments or a gap, as most other salts with such holes do in our calculations."]}, "run_times": {"this_property": ["Drawing of randomly displaced supercells: 1 s on 4 vCPUs (AMD EPYC).", "r²SCAN single point, 168 runs: from 8 s (20 atoms, 80 k-points) to 35 s (30 atoms, 120 k-points) on 16 vCPUs (AMD EPYC), summing to 46 min.", "r²SCAN single point, 2 runs (20 atoms, 4×4×4 k-mesh): 31 to 32 s each on 4 vCPUs (AMD EPYC).", "phono3py, harmonic phonons, after a fit of force constants to given forces (5 atoms, 2,601 q-points): 14 s on 16 vCPUs (Intel Xeon).", "phono3py, phonon Boltzmann transport by relaxation times with three-phonon scattering, after a fit of force constants to given forces (5 atoms, 2,601 q-points): 2.0 min on 16 vCPUs (Intel Xeon).", "Together these used 13 vCPU-hours."]}}